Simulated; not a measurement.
{"step": "CH2N* → HCN* + H*", "covered_by": "Si*, 24 in the cell, or 17.7 a nm²", "face": "Mo₃Si(110)", "about": "Part of a network of reactions for the thermal atomic layer deposition of Mo3Si on itself. The slab was cut from the crystal at rev-vdW-DF2's lattice (a = 4.891 Å), and is 6.7 Å thick, with its lowest 44% of atoms held and Si outermost. In rev-vdW-DF2 it had the lowest surface energy of 15 endings of 5 low-index faces that aren't polar, each in its smallest cell, at chemical potentials midway between those of the film's equilibria with its two neighbouring solids. In rev-vdW-DF2's tests of this slab with Cl, CO and an adatom, a finer k-mesh than the energies' moved an energy of adsorption by up to 0.008 eV (0.5%), a wider cell (where the site was the same) by 0.005 eV (0.3%), and more held layers by 0.05 eV (3.1%), where the percentages are of those energies' mean size.", "method": "Plane-wave PAW DFT in our DFT code. rev-vdW-DF2 made the structures and vibrations, from starts that learned potentials proposed, and r²SCAN+rVV10, optB88-vdW and RPBE are single points on those structures. optB88-vdW is close kin to rev-vdW-DF2, so their agreement shows little. RPBE has no dispersion, so it binds large fragments too weakly, to the slab and to each other. A star marks what is adsorbed. Energies are electronic, with no zero-point energy unless they say so. PET-MAD ran with D3 dispersion. The slab is Mo48Si24, with its lowest 32 atoms held, in a cell of 1.35 nm² by 25 Å, with a dipole correction. Its k-mesh is 2×2 shifted for structures and 3×3 shifted for energies, which are extrapolated from a Gaussian smearing of 0.2 eV. Each energy had a search for lower electronic states. rev-vdW-DF2's also tested for a magnet, and the other methods have spin only where it found one. In a bond or a structure the slab's atoms are marked (s) and the layer's (l), and z is from the slab's highest atom under the layer alone. Atoms count as bonded within 1.22 times the sum of their covalent radii plus 0.1 Å, and hollows of different stacking aren't told apart. Wavenumbers are with the slab held still, so by the reduced mass the stretch of a bond to one of its atoms is too low, by up to about half where that atom is much the lighter. The layer is held still too, so the stretch of a heavy atom's bond to one of its light atoms can be several times too low. The layer serves as the surface. Its atoms stay near their places in the lowest arrangement found in which all touch the slab, and none of the slab's moves by over about 1.8 Å. Each energy is taken against that layer alone. Whatever the equation names is added to the whole layer. Whether such a layer would form, or last at a process's temperature, isn't tested here. Each reactant and product is at its lowest found, in a cell of its own with the whole layer.", "the_layer_alone_in_rev-vdW-DF2": {"copies_by_their_bonds": {"Si to 1 Si": 7, "Si to 3 Mo and 2 Si": 5, "Si to 2 Mo and 2 Si": 4, "Si to 1 Mo": 3, "Si to 2 Mo and 1 Si": 2, "Si to 3 Mo and 1 Si": 2, "Si to 3 Mo and 3 Si": 1}, "contacts_of_bonding_length_between_copies": {"Si–Si": 40}}, "search": "The learned potential PET-MAD began 18 scans and 40 guesses with the bonds half made, and refined the lowest. DFT tried 2 of its lowest paths, and a lower one may exist. Moves between sites are taken to be faster than the step.", "known_errors": ["Against 15 barriers of small molecules on Ru, Rh, Ir and NiAl, derived from measurements (three are those of functionals that match molecular beams, one of them RPBE), the mean absolute error was 0.41 eV (46% of the mean size) in rev-vdW-DF2, 0.50 (55%) in r²SCAN+rVV10, 0.35 (39%) in optB88-vdW and 0.16 (18%) in RPBE. On average rev-vdW-DF2 put the 7 from the gas 0.56 eV (77%) too low, the 5 splittings on the surface 0.29 eV (31%) too low and the 3 recombinations 0.28 eV (22%) too high. In rev-vdW-DF2, 29 differences between them of over 0.2 eV (0.87 on average) were 58% off, and 86% had the right sign. So rev-vdW-DF2 missed our pass mark (0.2 eV and 25%, with differences under 50% off and 85% right in sign). RPBE met it. Trends between faces are barely tested. No measured case had a halogen, a precursor or a large ligand, or was on Mo or a silicide.", "That check is of clean faces. Among spectators only two values were checked, water's binding among O on Ru and CO's barrier to burning among O on Rh (with 0.44 of a layer, against the measured 0.5), and the mean absolute error was 0.18 eV (20% of the mean size) in rev-vdW-DF2, 0.33 (37%) in r²SCAN+rVV10, 0.18 (21%) in optB88-vdW and 0.27 (30%) in RPBE. These are too few for a pass.", "A lower arrangement may exist. A fragment that is no step's reactant has seldom had such a start.", "Of 161 random states and tops on covered faces, a search twice as long from another seed found one lower by over 0.1 eV for 29 (18%), by 1.12 eV at most, and only a higher one for 25. It found one for 1 of the 2 that had none.", "In 14 random cases with no spin in the narrower cells, VASP's r²SCAN+rVV10 gave the saddles' heights over their two ends within 0.008 eV of this program's on average (1.0% of their mean size), and 0.04 eV at worst."], "outcome": "The top is a saddle that was converged on DFT's forces, with a negative curvature along its mode. DFT relaxations from its two sides gave the structures before and after it. Those could stop at 0.05 eV/Å, so either may be a shelf and no true minimum.", "top_above_the_reactants_eV": {"covered": {"rev-vdW-DF2": 1.49, "r²SCAN+rVV10": 1.44, "optB88-vdW": 1.5, "RPBE": 1.44, "range": "0.06 eV, 4% of their mean size (0.06 eV without RPBE)"}, "clean": {"rev-vdW-DF2": 1.15, "r²SCAN+rVV10": 1.17, "optB88-vdW": 1.25, "RPBE": 1.22}}, "top_above_the_products_eV": {"covered": {"rev-vdW-DF2": 1.01, "r²SCAN+rVV10": 0.98, "optB88-vdW": 1.01, "RPBE": 0.83, "range": "0.18 eV, 19% of their mean size (0.03 eV without RPBE)"}, "clean": {"rev-vdW-DF2": 0.55, "r²SCAN+rVV10": 0.58, "optB88-vdW": 0.53, "RPBE": 0.4}}, "reaction_energy_eV": {"covered": {"rev-vdW-DF2": 0.48, "r²SCAN+rVV10": 0.46, "optB88-vdW": 0.48, "RPBE": 0.61, "range": "0.15 eV, 30% of their mean size (0.02 eV without RPBE)", "signs": "agree"}, "clean": {"rev-vdW-DF2": 0.6, "r²SCAN+rVV10": 0.6, "optB88-vdW": 0.71, "RPBE": 0.82}}, "rise_of_the_top_from_the_clean_face_eV": {"rev-vdW-DF2": 0.27, "r²SCAN+rVV10": 0.08, "optB88-vdW": 0.11, "RPBE": 0.08, "range": "0.19 eV, 141% of their mean size (0.19 eV without RPBE)", "signs": "agree"}, "rates": {"about": "By transition-state theory, at kT/h over the highest in free energy of the top and the two sides, with no tunnelling, diffusion or count of equivalent paths. Where two fragments meet, a constant is per site, and is to be multiplied by both coverages. The adsorbate's atoms vibrate harmonically on a rigid slab, with imaginary modes and those under 50 cm⁻¹ raised to that, which understates the entropy of what is loosely bound. They leave out the layer's own vibrations and the entropy of its arrangements.", "°C": [200, 300, 400], "forward": {"rev-vdW-DF2_zero_point_change_to_the_top_eV": -0.21, "rev-vdW-DF2_prefactor_over_the_top_at_300_°C_per_s": "1.6e+13", "log10_rate_constant_per_s": {"rev-vdW-DF2": [-0.5, 1.9, 3.7], "r²SCAN+rVV10": [-0.1, 2.3, 4.0], "optB88-vdW": [-0.6, 1.9, 3.7], "RPBE": [-0.1, 2.3, 4.0], "range": [0.5, 0.4, 0.3], "range_without_RPBE": [0.5, 0.4, 0.3]}}, "backward": {"rev-vdW-DF2_zero_point_change_to_the_top_eV": -0.08, "rev-vdW-DF2_prefactor_over_the_top_at_300_°C_per_s": "1.8e+13", "log10_rate_constant_per_s": {"rev-vdW-DF2": [3.3, 5.1, 6.4], "r²SCAN+rVV10": [3.6, 5.4, 6.6], "optB88-vdW": [3.3, 5.1, 6.4], "RPBE": [5.2, 6.7, 7.7], "range": [1.9, 1.6, 1.3], "range_without_RPBE": [0.3, 0.3, 0.2]}}}, "in_rev-vdW-DF2": {"apart": {"CH2N*": "C to 1 Si; N to 2 Si", "HCN*": "C to 2 Si; N to 2 Si", "H*": "H to 1 Si"}, "along_the_path": {"before": {"eV_against_the_top_on_the_structures_mesh": -0.71, "parting_C1–H3_Å": 1.11, "bonded": "C to 1 Si; N to 1 Si"}, "top": {"eV_against_the_top_on_the_structures_mesh": 0.0, "parting_C1–H3_Å": 1.6, "bonded": "C to 1 Si; H to 1 Si; N to 1 Si"}, "after": {"eV_against_the_top_on_the_structures_mesh": -0.45, "parting_C1–H3_Å": 2.82, "bonded": "C to 1 Si; H to 1 Si; N to 1 Si"}}, "at_the_top": {"bonds_to_the_slab_Å": {"C1–Si(l)": [1.96], "H3–Si(l)": [1.66], "N4–Si(l)": [1.69]}, "own_bonds_Å": {"C1–H2": 1.11, "C1–N4": 1.31}, "bader_charge_e": -1.81, "bader_charges_e": {"C1": 0.01, "H2": 0.05, "H3": -0.31, "N4": -1.57}, "work_function_eV": {"the_layer_alone": 4.65, "with_it": 4.49}, "wavenumbers_cm-1": "843i 199 253 473 490 543 635 841 1071 1205 1420 2887", "structure_Å": "C1 0.00 0.00 4.01; H2 0.33 0.17 5.06; H3 0.18 1.49 3.47; N4 -1.26 -0.29 3.80; Si(l) 1.37 -0.74 2.83; Si(l) -0.28 2.69 2.42; Si(l) -2.45 -0.09 2.62"}}, "doubts": ["Some of these results are doubtful; see the notes after them."], "notes_on_the_results": {"doubts": ["CH2N* moves an atom of the slab or the layer by 1.57 Å, so it doesn't simply lie on the face as that was cut.", "H* moves an atom of the slab or the layer by 1.45 Å, so it doesn't simply lie on the face as that was cut.", "The top moves an atom of the slab or the layer by 1.28 Å, so it doesn't simply lie on the face as that was cut."]}, "run_times": ["a search for a fragment's layers with the learned potential PET-MAD (104 atoms): 2,033 s on 16 vCPUs (AMD EPYC).", "anneals by molecular dynamics, and relaxations with a learned potential, and not DFT (96 atoms): 96 s on one shared H100.", "relaxations with a learned potential, and not DFT (96 atoms): 3 s on one shared H100.", "rev-vdW-DF2 relaxation of a slab in our DFT code, 5 runs (96 atoms): 106 to 278 s each on 16 vCPUs (AMD EPYC).", "rev-vdW-DF2 single point on a slab in our DFT code, with a search for lower electronic states, 4 runs (96 to 100 atoms): 51 to 782 s each on 16 vCPUs (AMD EPYC, Intel Xeon).", "a search for a fragment's poses with the learned potential PET-MAD (100 atoms): 340 s on 16 vCPUs (AMD EPYC).", "a search for a step's saddles with the learned potential PET-MAD (100 atoms): 1,586 s on 16 vCPUs (Intel Xeon).", "rev-vdW-DF2 search for a saddle and its ends in our DFT code, with the learned potential PET-MAD choosing the steps (100 atoms): 1,286 s on 16 vCPUs (Intel Xeon).", "r²SCAN+rVV10 single point on a slab in our DFT code, with a search for lower electronic states, 2 runs (96 to 100 atoms): 160 to 280 s each on 16 vCPUs (AMD EPYC).", "optB88-vdW single point on a slab in our DFT code, with a search for lower electronic states, 2 runs (96 to 100 atoms): 49 to 88 s each on 16 vCPUs (AMD EPYC).", "RPBE single point on a slab in our DFT code, with a search for lower electronic states, 2 runs (96 to 100 atoms): 63 to 74 s each on 16 vCPUs (AMD EPYC, Intel Xeon).", "rev-vdW-DF2 force constants of an adsorbate by finite differences in our DFT code (100 atoms): 771 s on 16 vCPUs (Intel Xeon)."]}